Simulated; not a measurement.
{"formula": "NbCo2", "space_group": "Fd-3m", "property": "relaxed structure and ground state", "method": {"name": "PBE", "program": "dft", "in_general": "The crystal is relaxed with density functional theory in a plane-wave PAW code, using PBE, a GGA functional, with spin. DFT starts from a learned potential's guess (PET-MAD or PET-OMat) where that lies near the starting structure, and from the starting structure too where the guess goes far. A few collinear magnetic orders are tried wherever a moment survives, and the relaxation keeps the starting symmetry unless such an order lowers it. All this is at 0 K, for perfectly ordered crystals, without zero-point energy, spin–orbit coupling, a Hubbard U or long-range dispersion forces."}, "notes": ["This is the lowest state found from six collinear starts."], "values": {"volume_Å3_per_atom": 12.69, "density_g_per_cm3": 9.2, "formation_energy_eV_per_atom": -0.162, "band_gap_eV": 0.0, "magnetic_order": "none"}, "structure": {"origin_choice": 2, "cell": {"a": 6.727}, "sites": [["Nb", "8a", 0.125, 0.125, 0.125], ["Co", "16d", 0.5, 0.5, 0.5]], "relaxed_in": "PBE", "starting_structure": "a measured one from the Crystallography Open Database", "before_relaxation": {"space_group": "Fd-3m", "origin_choice": 2, "cell": {"a": 6.774}, "sites": [["Nb", "8a", 0.125, 0.125, 0.125], ["Co", "16d", 0.5, 0.5, 0.5]]}}, "measured": ["Measured at an unlisted temperature: a = 6.774 Å (Pargeter and Hume-Rothery, Journal of the Less-Common Metals 12, 366, 1967; COD 1525052). The relaxed volume is 2.1% smaller."], "notes_on_the_results": {"notes": ["Relaxed NbCo₂: space group Fd-3m, 6 atoms in the primitive cell, 12.69 Å³ per atom, 9.20 g/cm³", "Neighbours: Nb has 12 Co at 2.79 Å and 4 Nb at 2.91 Å. Co has 6 Co at 2.38 Å and 6 Nb at 2.79 Å [icosahedron].", "Formation energy: −0.162 eV per atom, from bcc Nb (space group Im-3m) and ferromagnetic hcp Co (space group P6_3/mmc).", "Magnetism: no moments.", "Band gap (PBE): none, so it is a metal. The density of states at the Fermi level, averaged over about 0.1 eV, is 1.63 per eV per atom."]}, "run_times": {"this_calculation": ["PBE single point, 15 runs: from 4 s (6 atoms, 432 k-points, spin-polarised, light settings) to 48 s (12 atoms, 216 k-points, spin-polarised, light settings) on 4 vCPUs, summing to 3.5 min.", "PBE relaxation, 2 runs (6 atoms, 8×8×8 k-mesh, spin-polarised, 5 steps): 8 to 9 s each on 4 vCPUs (AMD EPYC).", "PBE single point with band energies (6 atoms, 8×8×8 k-mesh, bands at 108 k-points): 8 s on 4 vCPUs (AMD EPYC).", "Together these used 16 vCPU-minutes."]}}